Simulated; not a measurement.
{"formula": "C29H29NO8S2", "space_group": "P1", "property": "electric field gradients and quadrupole couplings", "method": {"name": "r²SCAN+rVV10", "program": "dft", "known_error": "In our tests on 74 crystals, 83 quadrupole couplings of various elements lay typically 10% from the measured ones, and within 25% four times in five, though small ones can be far off."}, "notes": ["The gradients are for atoms at rest. Vzz is the tensor's principal value of largest size. A coupling is the size of eQVzz/h, for the isotope's tabulated quadrupole moment Q (Stone, IAEA, INDC(NDS)-0833, 2021). A site's number counts its element's sites in the structure's order.", "Our tests had no ²H, and no ¹⁴N in a molecule. Where water or a CH₃, NH₃ or NH₄ group turns, a measured coupling is an average, and can be far smaller.", "The remaining notes are on the crystal's structure and ground state.", "In a crystal of molecules, the gap in r²SCAN+rVV10 was typically 35 to 45% narrower than by G₀W₀ in our tests."], "caution": "Some of these results are doubtful; see the notes after them.", "structure": {"cell": {"a": 7.772, "b": 8.438, "c": 11.067, "alpha": 83.74, "beta": 78.53, "gamma": 71.53}, "sites": [["C", "1a", 0, 0, 0], ["C", "1a", 0.0012, 0.0932, 0.444], ["C", "1a", 0.0232, 0.5591, 0.5764], ["C", "1a", 0.0301, 0.6069, 0.691], ["C", "1a", 0.0832, 0.9672, 0.2352], ["C", "1a", 0.1067, 0.0911, 0.0268], ["C", "1a", 0.1276, 0.9501, 0.3631], ["C", "1a", 0.1396, 0.4046, 0.5353], ["C", "1a", 0.149, 0.073, 0.1445], ["C", "1a", 0.152, 0.5036, 0.7651], ["C", "1a", 0.1626, 0.5575, 0.8872], ["C", "1a", 0.2592, 0.2979, 0.6084], ["C", "1a", 0.2649, 0.3484, 0.7223], ["C", "1a", 0.3933, 0.8069, 0.6258], ["C", "1a", 0.4127, 0.8807, 0.7382], ["C", "1a", 0.5371, 0.7191, 0.1491], ["C", "1a", 0.5407, 0.4257, 0.1283], ["C", "1a", 0.534, 0.5566, 0.5202], ["C", "1a", 0.5851, 0.5687, 0.0746], ["C", "1a", 0.5873, 0.2828, 0.0629], ["C", "1a", 0.675, 0.5671, 0.9518], ["C", "1a", 0.6787, 0.2842, 0.9409], ["C", "1a", 0.6797, 0.2624, 0.4389], ["C", "1a", 0.6894, 0.4002, 0.5135], ["C", "1a", 0.7228, 0.4255, 0.8845], ["C", "1a", 0.7996, 0.092, 0.4667], ["C", "1a", 0.8044, 0.3645, 0.3867], ["C", "1a", 0.9353, 0.8919, 0.0867], ["C", "1a", 0.9761, 0.8776, 0.2048], ["H", "1a", 0.0442, 0.0793, 0.5343], ["H", "1a", 0.072, 0.5117, 0.962], ["H", "1a", 0.1191, 0.6933, 0.8895], ["H", "1a", 0.1135, 0.833, 0.4099], ["H", "1a", 0.1558, 0.1735, 0.956], ["H", "1a", 0.235, 0.141, 0.1663], ["H", "1a", 0.2695, 0.9482, 0.3589], ["H", "1a", 0.3022, 0.5082, 0.9076], ["H", "1a", 0.2573, 0.7916, 0.6324], ["H", "1a", 0.304, 0.999, 0.7548], ["H", "1a", 0.3524, 0.1801, 0.5741], ["H", "1a", 0.3629, 0.2676, 0.7772], ["H", "1a", 0.3992, 0.7978, 0.8201], ["H", "1a", 0.4169, 0.7242, 0.2203], ["H", "1a", 0.4222, 0.8808, 0.5412], ["H", "1a", 0.5125, 0.8342, 0.0912], ["H", "1a", 0.4671, 0.4278, 0.2223], ["H", "1a", 0.5457, 0.9035, 0.7258], ["H", "1a", 0.5537, 0.1721, 0.1053], ["H", "1a", 0.5528, 0.2775, 0.4066], ["H", "1a", 0.6498, 0.7126, 0.1972], ["H", "1a", 0.7059, 0.6789, 0.9085], ["H", "1a", 0.7586, 0.3637, 0.5922], ["H", "1a", 0.7776, 0.4554, 0.3107], ["H", "1a", 0.7923, 0.4249, 0.7894], ["H", "1a", 0.8541, 0.8213, 0.0622], ["H", "1a", 0.9276, 0.7927, 0.2736], ["H", "1a", 0.9326, 0.6438, 0.5187], ["H", "1a", 0.942, 0.7288, 0.7219], ["O", "1a", 0.0999, 0.5009, 0.3088], ["O", "1a", 0.3235, 0.2226, 0.3514], ["O", "1a", 0.4317, 0.604, 0.4451], ["O", "1a", 0.5287, 0.6425, 0.6162], ["O", "1a", 0.6471, 0.992, 0.9175], ["O", "1a", 0.7528, 0.9674, 0.4937], ["O", "1a", 0.7697, 0.1372, 0.7294], ["O", "1a", 0.9633, 0.0187, 0.8788], ["N", "1a", 0.9914, 0.2594, 0.384], ["S", "1a", 0.1499, 0.3497, 0.3844], ["S", "1a", 0.7515, 0.1015, 0.8601]], "relaxed_in": "r²SCAN+rVV10", "starting_structure": "a measured one from the Crystallography Open Database"}, "values": {"sites": {"C1": {"Vzz_1e21_V_per_m2": -3.83, "asymmetry": 0.95}, "C2": {"Vzz_1e21_V_per_m2": 3.02, "asymmetry": 0.15}, "C3": {"Vzz_1e21_V_per_m2": 3.26, "asymmetry": 0.21}, "C4": {"Vzz_1e21_V_per_m2": 2.64, "asymmetry": 0.14}, "C5": {"Vzz_1e21_V_per_m2": 2.66, "asymmetry": 0.34}, "C6": {"Vzz_1e21_V_per_m2": 2.47, "asymmetry": 0.29}, "C7": {"Vzz_1e21_V_per_m2": 1.32, "asymmetry": 0.87}, "C8": {"Vzz_1e21_V_per_m2": -2.08, "asymmetry": 0.11}, "C9": {"Vzz_1e21_V_per_m2": 2.94, "asymmetry": 0.03}, "C10": {"Vzz_1e21_V_per_m2": 3.51, "asymmetry": 0.17}, "C11": {"Vzz_1e21_V_per_m2": 0.79, "asymmetry": 0.48}, "C12": {"Vzz_1e21_V_per_m2": 3.17, "asymmetry": 0.19}, "C13": {"Vzz_1e21_V_per_m2": 2.66, "asymmetry": 0.15}, "C14": {"Vzz_1e21_V_per_m2": 4.96, "asymmetry": 0.06}, "C15": {"Vzz_1e21_V_per_m2": 0.75, "asymmetry": 0.32}, "C16": {"Vzz_1e21_V_per_m2": 0.88, "asymmetry": 0.95}, "C17": {"Vzz_1e21_V_per_m2": 3.02, "asymmetry": 0.06}, "C18": {"Vzz_1e21_V_per_m2": -3.2, "asymmetry": 0.98}, "C19": {"Vzz_1e21_V_per_m2": 3.77, "asymmetry": 0.15}, "C20": {"Vzz_1e21_V_per_m2": 3.25, "asymmetry": 0.28}, "C21": {"Vzz_1e21_V_per_m2": 2.82, "asymmetry": 0.04}, "C22": {"Vzz_1e21_V_per_m2": -2.12, "asymmetry": 0.54}, "C23": {"Vzz_1e21_V_per_m2": 1.93, "asymmetry": 0.36}, "C24": {"Vzz_1e21_V_per_m2": 2.13, "asymmetry": 0.07}, "C25": {"Vzz_1e21_V_per_m2": 3.17, "asymmetry": 0.22}, "C26": {"Vzz_1e21_V_per_m2": 4.78, "asymmetry": 0.06}, "C27": {"Vzz_1e21_V_per_m2": 3.01, "asymmetry": 0.45}, "C28": {"Vzz_1e21_V_per_m2": 2.52, "asymmetry": 0.23}, "C29": {"Vzz_1e21_V_per_m2": 3.04, "asymmetry": 0.03}, "H1": {"Vzz_1e21_V_per_m2": 2.59, "asymmetry": 0.07, "isotope": "2H", "quadrupole_coupling_size_MHz": 0.179, "highest_NQR_line_MHz": 0.137}, "H2": {"Vzz_1e21_V_per_m2": 2.75, "asymmetry": 0.02, "isotope": "2H", "quadrupole_coupling_size_MHz": 0.19, "highest_NQR_line_MHz": 0.144}, "H3": {"Vzz_1e21_V_per_m2": 2.82, "asymmetry": 0.03, "isotope": "2H", "quadrupole_coupling_size_MHz": 0.195, "highest_NQR_line_MHz": 0.148}, "H4": {"Vzz_1e21_V_per_m2": 2.72, "asymmetry": 0.05, "isotope": "2H", "quadrupole_coupling_size_MHz": 0.188, "highest_NQR_line_MHz": 0.143}, "H5": {"Vzz_1e21_V_per_m2": 2.91, "asymmetry": 0.07, "isotope": "2H", "quadrupole_coupling_size_MHz": 0.201, "highest_NQR_line_MHz": 0.154}, "H6": {"Vzz_1e21_V_per_m2": 2.86, "asymmetry": 0.06, "isotope": "2H", "quadrupole_coupling_size_MHz": 0.197, "highest_NQR_line_MHz": 0.151}, "H7": {"Vzz_1e21_V_per_m2": 2.75, "asymmetry": 0.05, "isotope": "2H", "quadrupole_coupling_size_MHz": 0.19, "highest_NQR_line_MHz": 0.145}, "H8": {"Vzz_1e21_V_per_m2": 2.78, "asymmetry": 0.04, "isotope": "2H", "quadrupole_coupling_size_MHz": 0.192, "highest_NQR_line_MHz": 0.146}, "H9": {"Vzz_1e21_V_per_m2": 2.69, "asymmetry": 0.08, "isotope": "2H", "quadrupole_coupling_size_MHz": 0.186, "highest_NQR_line_MHz": 0.143}, "H10": {"Vzz_1e21_V_per_m2": 2.83, "asymmetry": 0.03, "isotope": "2H", "quadrupole_coupling_size_MHz": 0.196, "highest_NQR_line_MHz": 0.148}, "H11": {"Vzz_1e21_V_per_m2": 2.84, "asymmetry": 0.05, "isotope": "2H", "quadrupole_coupling_size_MHz": 0.196, "highest_NQR_line_MHz": 0.149}, "H12": {"Vzz_1e21_V_per_m2": 2.85, "asymmetry": 0.06, "isotope": "2H", "quadrupole_coupling_size_MHz": 0.197, "highest_NQR_line_MHz": 0.151}, "H13": {"Vzz_1e21_V_per_m2": 2.81, "asymmetry": 0.03, "isotope": "2H", "quadrupole_coupling_size_MHz": 0.194, "highest_NQR_line_MHz": 0.147}, "H14": {"Vzz_1e21_V_per_m2": 2.8, "asymmetry": 0.05, "isotope": "2H", "quadrupole_coupling_size_MHz": 0.194, "highest_NQR_line_MHz": 0.148}, "H15": {"Vzz_1e21_V_per_m2": 2.67, "asymmetry": 0.09, "isotope": "2H", "quadrupole_coupling_size_MHz": 0.184, "highest_NQR_line_MHz": 0.142}, "H16": {"Vzz_1e21_V_per_m2": 2.78, "asymmetry": 0.04, "isotope": "2H", "quadrupole_coupling_size_MHz": 0.192, "highest_NQR_line_MHz": 0.146}, "H17": {"Vzz_1e21_V_per_m2": 2.85, "asymmetry": 0.06, "isotope": "2H", "quadrupole_coupling_size_MHz": 0.197, "highest_NQR_line_MHz": 0.151}, "H18": {"Vzz_1e21_V_per_m2": 2.8, "asymmetry": 0.02, "isotope": "2H", "quadrupole_coupling_size_MHz": 0.193, "highest_NQR_line_MHz": 0.146}, "H19": {"Vzz_1e21_V_per_m2": 2.86, "asymmetry": 0.05, "isotope": "2H", "quadrupole_coupling_size_MHz": 0.198, "highest_NQR_line_MHz": 0.151}, "H20": {"Vzz_1e21_V_per_m2": 2.78, "asymmetry": 0.04, "isotope": "2H", "quadrupole_coupling_size_MHz": 0.192, "highest_NQR_line_MHz": 0.146}, "H21": {"Vzz_1e21_V_per_m2": 2.79, "asymmetry": 0.02, "isotope": "2H", "quadrupole_coupling_size_MHz": 0.193, "highest_NQR_line_MHz": 0.146}, "H22": {"Vzz_1e21_V_per_m2": 2.82, "asymmetry": 0.06, "isotope": "2H", "quadrupole_coupling_size_MHz": 0.195, "highest_NQR_line_MHz": 0.149}, "H23": {"Vzz_1e21_V_per_m2": 2.85, "asymmetry": 0.1, "isotope": "2H", "quadrupole_coupling_size_MHz": 0.197, "highest_NQR_line_MHz": 0.153}, "H24": {"Vzz_1e21_V_per_m2": 2.88, "asymmetry": 0.09, "isotope": "2H", "quadrupole_coupling_size_MHz": 0.199, "highest_NQR_line_MHz": 0.154}, "H25": {"Vzz_1e21_V_per_m2": 2.87, "asymmetry": 0.06, "isotope": "2H", "quadrupole_coupling_size_MHz": 0.198, "highest_NQR_line_MHz": 0.152}, "H26": {"Vzz_1e21_V_per_m2": 2.92, "asymmetry": 0.07, "isotope": "2H", "quadrupole_coupling_size_MHz": 0.201, "highest_NQR_line_MHz": 0.155}, "H27": {"Vzz_1e21_V_per_m2": 2.87, "asymmetry": 0.08, "isotope": "2H", "quadrupole_coupling_size_MHz": 0.198, "highest_NQR_line_MHz": 0.153}, "H28": {"Vzz_1e21_V_per_m2": 2.82, "asymmetry": 0.05, "isotope": "2H", "quadrupole_coupling_size_MHz": 0.195, "highest_NQR_line_MHz": 0.148}, "H29": {"Vzz_1e21_V_per_m2": 2.84, "asymmetry": 0.06, "isotope": "2H", "quadrupole_coupling_size_MHz": 0.196, "highest_NQR_line_MHz": 0.15}, "O1": {"Vzz_1e21_V_per_m2": 11.4, "asymmetry": 0.23, "isotope": "17O", "quadrupole_coupling_size_MHz": 7.07, "highest_NQR_line_MHz": 2.1}, "O2": {"Vzz_1e21_V_per_m2": 11.6, "asymmetry": 0.24, "isotope": "17O", "quadrupole_coupling_size_MHz": 7.16, "highest_NQR_line_MHz": 2.12}, "O3": {"Vzz_1e21_V_per_m2": -14.2, "asymmetry": 0.05, "isotope": "17O", "quadrupole_coupling_size_MHz": 8.79, "highest_NQR_line_MHz": 2.64}, "O4": {"Vzz_1e21_V_per_m2": 15.0, "asymmetry": 0.4, "isotope": "17O", "quadrupole_coupling_size_MHz": 9.3, "highest_NQR_line_MHz": 2.71}, "O5": {"Vzz_1e21_V_per_m2": 11.3, "asymmetry": 0.14, "isotope": "17O", "quadrupole_coupling_size_MHz": 6.97, "highest_NQR_line_MHz": 2.08}, "O6": {"Vzz_1e21_V_per_m2": -17.1, "asymmetry": 0.31, "isotope": "17O", "quadrupole_coupling_size_MHz": 10.6, "highest_NQR_line_MHz": 3.11}, "O7": {"Vzz_1e21_V_per_m2": 11.7, "asymmetry": 0.07, "isotope": "17O", "quadrupole_coupling_size_MHz": 7.24, "highest_NQR_line_MHz": 2.17}, "O8": {"Vzz_1e21_V_per_m2": 16.4, "asymmetry": 0.97, "isotope": "17O", "quadrupole_coupling_size_MHz": 10.1, "highest_NQR_line_MHz": 2.7}, "N": {"Vzz_1e21_V_per_m2": -11.6, "asymmetry": 0.07, "Vzz_axis": "at 79° to its shortest bond (to C)", "isotope": "14N", "quadrupole_coupling_size_MHz": 5.72, "highest_NQR_line_MHz": 4.39}, "S1": {"Vzz_1e21_V_per_m2": 4.46, "asymmetry": 0.13, "isotope": "33S", "quadrupole_coupling_size_MHz": 7.48, "highest_NQR_line_MHz": 3.75}, "S2": {"Vzz_1e21_V_per_m2": 8.04, "asymmetry": 0.14, "isotope": "33S", "quadrupole_coupling_size_MHz": 13.5, "highest_NQR_line_MHz": 6.77}}}, "ground_state": {"method": "r²SCAN+rVV10", "program": "dft", "energy_above_hull_meV_per_atom": 226, "magnetic_order": "none"}, "notes_on_the_results": {"notes": ["By Löwdin's projections, N's p orbital along the axis of Vzz holds 1.72 electrons, and the two across it 1.18 each on average. These counts move charge from anions to cations, so they compare only between sites with like neighbours, and to about 0.03 electron. In our tests such counts followed large changes of a gradient, but not always those of about 10%.", "Where the asymmetry is near 1, Vzz's sign and axis say little.", "The remaining notes are on the crystal's structure and ground state.", "The crystal's relaxation moved far from the starting structure.", "Its volume ends 7% smaller than in the measured structure from which it began. The calculation leaves out thermal and zero-point expansion."]}, "run_times": {"this_property": ["r²SCAN+rVV10 single point with electric field gradients (69 atoms, 60 k-points): 68 s on 16 vCPUs (Intel Xeon).", "r²SCAN+rVV10 single point (69 atoms, 60 k-points): 2.0 min on 16 vCPUs (Intel Xeon).", "Together these used 50 vCPU-minutes."]}}